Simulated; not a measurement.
{"formula": "ZnAl10O16", "space_group": "R3m", "property": "point defect", "of": {"defect": "Li on Zn's site"}, "method": {"name": "HSE06 supercell at one k-point, with the atoms held where r²SCAN left them after a search in PBEsol, and corrected for its size", "program": "VASP 6.6.1, with our DFT code for the band gap and the permittivities, and pydefect 0.10.1 for the correction", "known_error": "Only two deep acceptors' levels were checked, which were 0.06 and 0.13 eV deeper than measured; it binds localised holes less deeply than our study in r²SCAN, by up to 2 eV in the widest gaps."}, "notes": ["Charges from +1 to −1 were calculated, in a supercell of 81 atoms whose images lie 9.6 Å apart. There, at one mean-value k-point, away from Γ, VASP relaxed nine defect structures with PBEsol, and then, with r²SCAN, the best at each charge that the defect held. A relaxation stops, often at its first step in the second functional, once it is predicted to gain under 4 meV more in the first or 8 meV in the second, and that gain is counted. One that runs out of steps may have up to 50 meV left. The size correction (after Kumagai and Oba) uses a static permittivity of 8.4 to 8.6 by axis.", "But for a few atoms, the crystal's cell is nearly 2 copies of a smaller one. The smaller cell's bands and phonon branches are folded into this one's zone, so a gap may be direct, or a state or mode lie at Γ, only by that folding.", "This Li has no valence electron left to give once the defect's charge is −1, so at +1 the further holes are on the host's atoms. Only the nearest neighbours are listed, so longer bonds may be left out.", "The remaining notes are on the crystal's structure and ground state.", "The gap in r²SCAN is typically 20 to 30% too narrow, by our tests."], "caution": "Some of these results are doubtful; see the notes after them.", "structure": {"cell": {"a": 5.656, "c": 27.116}, "sites": [["Zn", "3a", 0, 0, 0.0002], ["Al", "3a", 0, 0, 0.1185], ["Al", "3a", 0, 0, 0.3118], ["Al", "3a", 0, 0, 0.5001], ["Al", "3a", 0, 0, 0.6213], ["Al", "9b", 0.1615, 0.8385, 0.8895], ["Al", "9b", 0.1686, 0.8314, 0.3968], ["O", "3a", 0, 0, 0.1874], ["O", "3a", 0, 0, 0.4344], ["O", "3a", 0, 0, 0.6878], ["O", "3a", 0, 0, 0.9273], ["O", "9b", 0.1542, 0.8458, 0.2676], ["O", "9b", 0.165, 0.835, 0.7629], ["O", "9b", 0.166, 0.834, 0.5237], ["O", "9b", 0.1875, 0.8125, 0.0217]], "relaxed_in": "r²SCAN", "starting_structure": "a calculated one from the Materials Project"}, "values": {"host_band_gap_eV": 6.41, "stable_charges": [1, 0, -1], "further_charges_may_be_stable": true, "transition_levels": [{"charges": "+1/0", "above_valence_band_eV": 0.34, "below_conduction_band_eV": 6.06}, {"charges": "0/-1", "above_valence_band_eV": 0.7, "below_conduction_band_eV": 5.71}]}, "ground_state": {"method": "r²SCAN", "program": "our DFT code", "energy_above_hull_meV_per_atom": 29, "magnetic_order": "none"}, "notes_on_the_results": {"notes": ["VASP then ran HSE06 on three of the defect's structures and on the perfect cell, with the atoms held. Those are the states that were stable in r²SCAN or might become so, and the hybrid hasn't tested any other charge. The valence-band top is the perfect cell's highest level, moved by r²SCAN's step from its k-point to the true top, and the gap of 6.4 eV is HSE06's by our DFT code.", "As the Fermi level rises through the gap, the defect's charge goes from +1 to 0, then −1. (+1/0) lies 0.34 eV above the valence-band top and 6.06 eV below the conduction-band bottom. (0/−1) lies 0.70 eV above the valence-band top and 5.71 eV below the conduction-band bottom.", "Counting from the valence-band top, the study from r²SCAN's energies, in the same gap, has (0/−1) at 1.43 eV. That study's energy at a charge of 0 isn't plain r²SCAN's, whose self-interaction tends to spread a carrier. The trapped hole's energy is taken from its orbital, as calculated in the same structure without that carrier.", "At a charge of −1, it has 4 O at 1.92 to 1.99 Å, where Zn had 4 O at 1.93 to 1.98 Å. At a charge of 0, with one unpaired electron and 58% of the atoms' spin on one O, it has 4 O at 1.87 to 2.21 Å, where Zn had 4 O at 1.93 to 1.98 Å. At a charge of +1, it has 4 O at 1.88 to 1.98 Å, where Zn had 4 O at 1.93 to 1.98 Å, and one O atom has moved 0.7 Å off its site, and two O have formed a bond of 1.55 Å.", "At a charge of +1, HSE06 leaves a force of 0.8 eV/Å, net of any in the perfect cell, on an atom, so that state might gain up to some tenths of an eV by relaxing. With self-interaction taken out, the study in r²SCAN traps a hole 1.43 eV from the valence-band top, at a charge of 0. Methods can differ by half an eV or more on such a carrier, even on one structure.", "No starting structure put a second hole into the first one's distortion, so a state with two may lie lower than any here, which would deepen its level or add one.", "In the study in r²SCAN, the last hole at a charge of +1 is bound hardly more deeply, if at all, than one that traps itself in the perfect crystal, which gains 0.95 eV with its self-interaction avoided. So it may belong or pass to the host, and that charge may not be stable. HSE06 often makes so wide a gap too narrow, by a few tenths of an eV or, in the widest, by over 2 eV, so levels may lie further from one edge or both than is given, and one just inside the true gap may be missed."]}, "run_times": {"this_property": ["Our DFT code, r²SCAN single point (27 atoms, 32 k-points): 10 s on 4 vCPUs (Intel Xeon Platinum 8488C).", "Our DFT code, HSE06 single point with band energies (27 atoms, 25 k-points, bands at 1 k-point): 41 s on 16 vCPUs (AMD EPYC).", "Our DFT code, r²SCAN single point with band energies (27 atoms, 108 k-points, bands at 4 k-points): 18 s on 4 vCPUs (AMD EPYC).", "Our DFT code, r²SCAN DFPT Γ-point phonons, permittivity and Born charges with their ground state (27 atoms, 32 k-points, further k-points of its own for the field's response): 43 s on 16 vCPUs (AMD EPYC).", "pydefect, finite-size charge corrections, 14 runs: 2 to 3 s each on 4 vCPUs (AMD EPYC), summing to 32 s.", "Its runs, timed or not, include those on the perfect crystal, and the semilocal search for the defect's structures."]}}